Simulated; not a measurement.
{"formula": "Ni3Cu", "space_group": "I4/mmm", "property": "magnetic moments under pressure", "method": {"name": "r²SCAN, from cells of slightly less and more volume with the shape and atoms relaxed, at 0 K", "program": "dft", "known_error": "In our tests of r²SCAN on three strongly magnetic metals, the net moment's fall with pressure was within 12% of the measured one in two of them, but three times too small in YFe₂, and in 29 crystals whose d ln m/d ln V was 1 or more, another meta-GGA found no magnetic order in half, and typically differed by a factor of two in the rest."}, "notes": ["The remaining notes are on the crystal's structure and ground state.", "r²SCAN can give a metal moments that are too large, or that the real one lacks, and can choose the wrong order."], "caution": "The crystal's structure or ground state is in some doubt; see the notes after the results.", "structure": {"cell": {"a": 3.507, "c": 6.966}, "sites": [["Ni", "2a", 0, 0, 0], ["Ni", "4d", 0, 0.5, 0.25], ["Cu", "2b", 0, 0, 0.5]], "relaxed_in": "r²SCAN", "starting_structure": "a calculated one from the Materials Project"}, "values": {"log_moment_slope_with_log_volume": 0.94, "hydrostatic_bulk_modulus_GPa": 205}, "ground_state": {"method": "r²SCAN", "program": "dft", "energy_above_hull_meV_per_atom": 41, "magnetic_order": "ferromagnetic"}, "notes_on_the_results": {"notes": ["With 2% less and more volume (steps of 0.02 in ln V), and the shape and atoms relaxed, in the same magnetic order, the pressure changes by +4.30 and −3.90 GPa, which is a bulk modulus of 205 GPa. Each 1% of volume changes a by 0.33% and c by 0.34%.", "The integral of the spin density's size, which is 0.60 μB per atom, changes by −1.93% when squeezed and by +1.85% when stretched, so d ln m/d ln V is 0.94. The net moment changes by −0.031 and +0.028 μB per formula unit.", "The remaining notes are on the crystal's structure and ground state.", "Another structure of this formula, one from Alexandria in space group R-3m, lies 15 meV per atom below the crystal."]}, "run_times": {"this_property": ["r²SCAN relaxation in a fixed cell, 7 runs (4 atoms, 4,800 k-points, spin-polarised, 1 step): 12 to 14 s each on 16 vCPUs (AMD EPYC), summing to 90 s."]}}